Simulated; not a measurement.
{"material": "amorphous SiO₂/largely crystalline HfO₂ with an oxide layer of Tl, at 3.6×10¹⁴ cations/cm²", "family": "thinner and thicker dipole layers between amorphous silica and largely crystalline hafnia", "design": {"dopant": "Tl", "codopant": null, "share": 50, "cations": 4}, "added_cations_1e14_per_cm2": {"Tl": 3.63}, "method": "Learned potentials made this structure. NEP89 quenched the two films, and PET-MAD relaxed them, and then, with every mass set to 25 u, melted the middle of the stack at 5000 K, held it at 3200 K for 4.5 ps, cooled it to 1400 K in 9 ps and then to 100 K, and relaxed it. r²SCAN at 500 eV (PAW, Γ point, dipole correction) then relaxed it for up to 12 steps, towards 0.12 eV/Å. Atoms tagged 0 stayed where the potentials put them, and those tagged 2 moved as one body. The undoped stacks' and crystalline oxides' values were calculated beforehand in the DFT code, with the same PAW files. A threshold shift is the vacuum step of a blank, which is the same stack with a layer of HfO₂, less this stack's. The blank's layer has as many cations as this one. What HSE06 adds to the blank is taken from a blank with eight. No cell was tested for whether bonds still join the silica to the hafnia.", "check_against_measurements": "At this dose the method failed its check. With La, Al and Y, mean shifts from the blank were 0.165 V off, where predicting no shift gives 0.166, though the three came out in the measured order. From the stack with no layer, which wasn't the check's zero, they were 0.05 V off. The measured values were interpolated or scaled from other doses, and the other elements and quantities are unchecked at this one. No measured shift was compared for Tl.", "limits": "There is no silicon channel, gate metal or fixed charge, and the layer was put at the interface by hand. The potentials have no explicit long-range electrostatics. PET-MAD's energies favour large dipoles more than r²SCAN's do, so it probably exaggerates differences between layers. The slab's free faces can set its gap. The melt's height is fixed by an assumed volume for each oxide, which the added thickness mostly repeats.", "note": "This is one small glass. Its step scatters from glass to glass by 0.6 to 1.2 V, depending on the layer, so only the mean of many is a prediction. A state's shares are as the DFT code divides it among the atoms, and another division would give other shares.", "zero_of_the_shifts": "The blank only adds HfO₂ to HfO₂, which should shift nothing, yet its vacuum step lies 0.21 ± 0.05 V from that of the stack with no layer, for an unknown cause. So the zero of these shifts is unsure by about that much, and those from the blank were mostly more negative than the measured ones.", "threshold_shift_of_all_cells_V": {"mean": -0.675, "standard_error": 0.078, "cells": 127, "mean_from_the_stack_with_no_layer": -0.463}, "r2SCAN": {"vacuum_step_hafnia_less_silica_eV": -0.488, "slab_gap_eV": 3.992, "highest_filled_state_shares": {"Si": 0.01, "O": 0.93, "Hf": 0.05, "Tl": 0.01}, "lowest_empty_state_shares": {"Si": 0.04, "O": 0.4, "Hf": 0.04, "Tl": 0.52}, "threshold_shift_V": -0.579, "largest_force_left_eV_per_angstrom": 0.043, "dopants": {"Tl": {"effective_coordination_number": 4.49, "oxygen_bond_angstrom": 2.745, "share_of_its_oxygens_on_Si": 0.67, "share_of_its_oxygens_on_Hf": 0.47}}, "Si_O_Si_bridges": 43, "oxygens_on_one_Si": 10, "O_O_bonds": 0}, "structure_from_the_learned_potentials": {"cell_angstrom": [10.5, 10.5, 28.0], "elements": "Si Si Si O O Si O Si O O O O O Si O Si O Si O O O Si O O Si O O O O O Si Si Si O Si Si O Si O O O O Si O Si O O O O O Si Si O O O Si Si O O O Si O O Si O O O O O O O O Hf O O O Hf O O O O O O O O O O O Hf Hf O O O O Hf O Hf Hf Hf Hf Hf O O O O Hf O Hf O Hf Hf O O O O Hf O O Hf O Hf Hf Hf O O Hf Hf O Hf Hf O O O O Hf O O O O O O O O O Tl Tl Tl O Tl O", "tags": "100000100111101010100010000011111100110000011010001111111110111101101000122212212212222111111221112121211212122211211122211221112212212111221221111111", "positions_angstrom": [[3.827, 6.204, 12.064], [4.351, 6.326, 8.919], [2.448, 8.462, 8.071], [2.838, 4.144, 6.23], [7.627, 9.33, 5.373], [5.653, 1.527, 7.82], [5.156, 0.749, 9.129], [7.677, 0.293, 6.067], [6.146, 0.677, 6.5], [0.233, 3.913, 13.659], [7.691, 7.821, 12.238], [3.941, 6.304, 10.468], [4.155, 7.642, 12.723], [7.079, 5.138, 6.173], [1.47, 8.846, 14.389], [1.261, 4.443, 6.48], [2.135, 3.57, 10.253], [0.442, 7.311, 6.421], [4.35, 9.381, 10.792], [1.574, 8.473, 6.687], [0.241, 3.421, 5.679], [9.214, 2.897, 5.996], [9.224, 5.732, 12.448], [8.537, 1.519, 5.336], [8.112, 7.9, 6.003], [5.745, 7.101, 8.761], [7.882, 7.853, 7.624], [10.353, 6.924, 7.872], [9.991, 3.705, 10.209], [0.697, 1.801, 11.52], [0.301, 7.257, 9.447], [2.185, 10.298, 14.264], [8.646, 6.855, 11.415], [0.915, 5.924, 10.116], [7.291, 6.694, 8.613], [4.309, 4.074, 6.909], [9.472, 8.294, 15.293], [0.553, 7.792, 15.189], [3.362, 9.729, 8.418], [4.557, 2.524, 7.221], [8.149, 4.062, 5.611], [8.451, 0.153, 7.485], [8.473, 1.536, 8.353], [9.771, 7.77, 10.593], [3.873, 10.496, 9.737], [7.405, 5.312, 7.765], [1.422, 8.411, 9.329], [3.285, 7.091, 7.985], [7.002, 2.208, 8.423], [9.685, 7.836, 5.568], [4.385, 9.248, 12.441], [9.91, 5.286, 13.896], [7.88, 6.298, 10.062], [2.441, 5.488, 12.584], [8.819, 2.188, 12.232], [9.731, 2.274, 10.919], [2.236, 2.295, 11.239], [9.132, 1.252, 9.803], [3.01, 2.8, 12.577], [4.376, 4.826, 8.343], [3.287, 4.253, 13.308], [4.724, 4.982, 12.763], [1.008, 0.861, 14.019], [0.87, 4.386, 9.681], [0.984, 4.418, 8.1], [2.939, 1.092, 10.437], [5.783, 9.77, 12.983], [9.368, 2.627, 7.593], [1.156, 7.631, 16.665], [7.318, 6.586, 5.438], [1.026, 5.926, 5.843], [5.529, 4.662, 5.983], [1.367, 9.704, 18.611], [3.735, 6.47, 20.841], [6.222, 1.224, 22.6], [3.735, 9.97, 20.843], [6.29, 3.12, 18.51], [6.264, 6.471, 20.643], [1.017, 6.466, 20.664], [0.47, 6.42, 14.345], [6.221, 4.722, 22.598], [3.423, 1.217, 22.661], [5.213, 2.954, 16.808], [8.662, 8.218, 22.664], [0.977, 4.717, 22.621], [6.222, 8.227, 22.593], [8.991, 2.964, 20.849], [8.861, 1.492, 15.269], [6.26, 9.789, 18.397], [3.751, 4.448, 16.816], [5.088, 8.25, 19.038], [8.098, 2.65, 17.859], [5.558, 10.319, 16.673], [6.264, 9.977, 20.639], [2.274, 6.468, 22.244], [8.166, 10.267, 17.926], [0.989, 6.582, 18.456], [9.02, 4.567, 17.133], [10.109, 1.215, 21.144], [9.409, 1.221, 17.193], [7.515, 9.969, 22.228], [7.262, 5.0, 18.002], [1.018, 9.969, 20.663], [2.154, 5.034, 17.941], [9.599, 6.429, 17.399], [2.273, 2.966, 22.244], [10.305, 4.646, 19.002], [10.106, 4.715, 21.146], [7.197, 7.923, 17.636], [7.515, 6.468, 22.231], [2.274, 9.968, 22.244], [8.991, 9.966, 20.847], [10.169, 8.296, 19.048], [3.114, 0.359, 15.436], [6.266, 2.967, 20.641], [10.043, 2.097, 13.844], [3.118, 10.119, 12.938], [5.406, 1.243, 18.907], [7.514, 2.965, 22.23], [3.422, 8.218, 22.66], [4.853, 4.72, 21.125], [1.157, 3.13, 18.529], [5.88, 6.494, 18.362], [1.019, 2.962, 20.662], [3.737, 2.969, 20.845], [9.131, 8.446, 17.307], [4.035, 1.099, 17.026], [4.82, 6.131, 16.749], [4.852, 8.222, 21.122], [4.854, 1.22, 21.124], [2.964, 0.213, 18.346], [0.978, 8.219, 22.621], [8.661, 4.715, 22.662], [2.785, 2.689, 17.495], [10.107, 8.218, 21.146], [4.912, 4.653, 18.975], [0.128, 1.328, 18.956], [0.079, 10.051, 17.028], [0.978, 1.219, 22.621], [8.664, 1.214, 22.663], [10.486, 3.054, 16.88], [8.992, 6.467, 20.852], [3.421, 4.719, 22.659], [2.261, 8.012, 18.933], [6.449, 6.954, 14.524], [8.814, 9.656, 13.371], [7.119, 9.659, 10.601], [3.266, 4.152, 14.896], [5.965, 1.344, 14.227], [8.856, 4.942, 15.113]]}, "structure_after_r2SCAN": {"cell_angstrom": [10.5, 10.5, 28.0], "elements": "Si Si Si O O Si O Si O O O O O Si O Si O Si O O O Si O O Si O O O O O Si Si Si O Si Si O Si O O O O Si O Si O O O O O Si Si O O O Si Si O O O Si O O Si O O O O O O O O Hf O O O Hf O O O O O O O O O O O Hf Hf O O O O Hf O Hf Hf Hf Hf Hf O O O O Hf O Hf O Hf Hf O O O O Hf O O Hf O Hf Hf Hf O O Hf Hf O Hf Hf O O O O Hf O O O O O O O O O Tl Tl Tl O Tl O", "tags": "100000100111101010100010000011111100110000011010001111111110111101101000122212212212222111111221112121211212122211211122211221112212212111221221111111", "positions_angstrom": [[3.808, 6.21, 12.061], [4.351, 6.326, 8.919], [2.448, 8.462, 8.071], [2.838, 4.144, 6.23], [7.627, 9.33, 5.373], [5.653, 1.527, 7.82], [5.15, 0.752, 9.125], [7.677, 0.293, 6.067], [6.146, 0.677, 6.5], [0.214, 3.914, 13.669], [7.691, 7.795, 12.249], [3.938, 6.308, 10.466], [4.145, 7.646, 12.717], [7.079, 5.138, 6.173], [1.367, 8.848, 14.333], [1.261, 4.443, 6.48], [2.134, 3.574, 10.242], [0.442, 7.311, 6.421], [4.336, 9.392, 10.797], [1.574, 8.473, 6.687], [0.241, 3.421, 5.679], [9.214, 2.897, 5.996], [9.208, 5.691, 12.408], [8.537, 1.519, 5.336], [8.112, 7.9, 6.003], [5.745, 7.101, 8.761], [7.882, 7.853, 7.624], [10.353, 6.924, 7.872], [9.988, 3.721, 10.199], [0.685, 1.808, 11.491], [0.298, 7.262, 9.447], [2.112, 10.287, 14.236], [8.633, 6.839, 11.408], [0.924, 5.935, 10.111], [7.291, 6.694, 8.613], [4.309, 4.074, 6.909], [9.371, 8.309, 15.227], [0.452, 7.804, 15.15], [3.362, 9.729, 8.418], [4.557, 2.524, 7.221], [8.149, 4.062, 5.611], [8.451, 0.153, 7.485], [8.473, 1.536, 8.353], [9.756, 7.762, 10.586], [3.867, 10.502, 9.737], [7.405, 5.312, 7.765], [1.417, 8.415, 9.325], [3.285, 7.091, 7.985], [7.002, 2.208, 8.423], [9.685, 7.836, 5.568], [4.368, 9.257, 12.449], [9.855, 5.271, 13.874], [7.867, 6.29, 10.057], [2.41, 5.505, 12.562], [8.801, 2.241, 12.221], [9.722, 2.295, 10.913], [2.224, 2.302, 11.231], [9.127, 1.264, 9.803], [2.985, 2.812, 12.572], [4.376, 4.826, 8.343], [3.244, 4.269, 13.298], [4.691, 4.985, 12.766], [0.956, 0.869, 13.965], [0.87, 4.397, 9.679], [0.984, 4.418, 8.1], [2.934, 1.099, 10.432], [5.769, 9.78, 12.975], [9.368, 2.627, 7.593], [1.032, 7.668, 16.633], [7.318, 6.586, 5.438], [1.026, 5.926, 5.843], [5.529, 4.662, 5.983], [1.238, 9.731, 18.565], [3.589, 6.505, 20.786], [6.076, 1.258, 22.546], [3.589, 10.004, 20.788], [6.162, 3.158, 18.462], [6.118, 6.505, 20.589], [0.871, 6.501, 20.61], [0.392, 6.425, 14.322], [6.075, 4.756, 22.543], [3.276, 1.251, 22.606], [5.09, 2.987, 16.764], [8.516, 8.252, 22.609], [0.83, 4.751, 22.566], [6.076, 8.261, 22.539], [8.845, 2.998, 20.794], [8.766, 1.458, 15.214], [6.136, 9.822, 18.351], [3.638, 4.489, 16.81], [4.955, 8.284, 18.977], [7.957, 2.676, 17.787], [5.466, 10.389, 16.626], [6.118, 10.012, 20.585], [2.127, 6.502, 22.189], [8.046, 10.285, 17.895], [0.855, 6.612, 18.42], [8.898, 4.587, 17.108], [9.963, 1.25, 21.089], [9.279, 1.235, 17.169], [7.368, 10.003, 22.174], [7.138, 5.029, 17.972], [0.872, 10.003, 20.608], [2.014, 5.06, 17.905], [9.467, 6.454, 17.332], [2.127, 3.0, 22.189], [10.155, 4.668, 18.94], [9.96, 4.749, 21.092], [7.068, 7.957, 17.577], [7.368, 6.502, 22.176], [2.127, 10.002, 22.19], [8.845, 10.0, 20.792], [10.028, 8.324, 18.99], [2.996, 0.333, 15.443], [6.12, 3.001, 20.586], [9.994, 2.109, 13.848], [3.087, 10.104, 12.942], [5.265, 1.277, 18.859], [7.368, 2.999, 22.175], [3.276, 8.252, 22.605], [4.707, 4.754, 21.07], [1.028, 3.16, 18.477], [5.756, 6.538, 18.308], [0.873, 2.996, 20.607], [3.591, 3.003, 20.79], [9.004, 8.47, 17.249], [3.906, 1.132, 17.008], [4.709, 6.17, 16.689], [4.706, 8.256, 21.068], [4.708, 1.254, 21.069], [2.83, 0.252, 18.323], [0.832, 8.253, 22.566], [8.514, 4.749, 22.607], [2.658, 2.722, 17.452], [9.961, 8.252, 21.091], [4.766, 4.687, 18.904], [-0.014, 1.363, 18.903], [-0.05, 10.076, 16.971], [0.832, 1.254, 22.566], [8.518, 1.248, 22.608], [10.364, 3.065, 16.825], [8.846, 6.502, 20.797], [3.274, 4.754, 22.604], [2.121, 8.043, 18.9], [6.401, 6.91, 14.53], [8.872, 9.646, 13.288], [7.09, 9.657, 10.644], [3.182, 4.184, 14.882], [6.041, 1.359, 14.307], [8.769, 4.925, 15.059]]}, "run_times": ["melt and quench of 2 cells with the learned potential PET-MAD, 64 runs (150 atoms): 1,851 to 4,333 s each on 4 vCPUs (AMD EPYC, Intel Xeon).", "r²SCAN relaxation, 127 runs (150 atoms): 107 to 1,980 s each on 16 vCPUs (AMD EPYC, Intel Xeon).", "HSE06 single point, 4 runs (150 atoms): 478 to 861 s each on 16 vCPUs (AMD EPYC, Intel Xeon)."]}